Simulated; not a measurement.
{"formula": "Pt5Ge", "space_group": "P-1", "property": "Bader charges", "method": {"name": "r²SCAN, with Bader's analysis of the density", "program": "our DFT code", "known_error": "In our tests on over 100 crystals, our DFT code's and VASP's mean charges of an element differed by 0.01 e in the median, and by about 0.3 e at most, in perchlorates, where our DFT code's match a calculation with all the electrons."}, "notes": ["A Bader charge is not an oxidation state: in a salt it's usually smaller, and in an alloy it also counts how the atoms share the space.", "Our own script averages the atoms' charges, and gives any maximum of the density on a bond between two like atoms of a non-metal or metalloid to those atoms.", "Electrons between the atoms, as in an electride, count as an atom's unless the density has a maximum there.", "The values leave out spin–orbit coupling."], "caution": "The crystal's structure or ground state is in some doubt; see the notes after the results.", "values": {"mean_charges_e": {"Pt": -0.17, "Ge": 0.87}, "mean_basin_volumes_Å3": {"Pt": 16.2, "Ge": 11.2}}, "structure": {"cell": {"a": 4.382, "b": 4.774, "c": 5.472, "alpha": 116.02, "beta": 97.06, "gamma": 108.95}, "sites": [["Pt", "1a", 0, 0, 0], ["Pt", "2i", 0.322, 0.6281, 0.684], ["Pt", "2i", 0.3296, 0.7113, 0.2095], ["Ge", "1b", 0, 0, 0.5]], "relaxed_in": "r²SCAN", "starting_structure": "a calculated one from the Alexandria database"}, "ground_state": {"method": "r²SCAN", "program": "our DFT code", "energy_above_hull_meV_per_atom": 75, "magnetic_order": "none"}, "notes_on_the_results": {"notes": ["The remaining notes are on the crystal's structure and ground state.", "Another structure of this formula, one built by analogy with a form of Pd₅Ge, in space group C2/m, lies 59 meV per atom below the crystal."]}, "run_times": {"this_property": ["Our DFT code, r²SCAN single point with Bader charges (6 atoms, 990 k-points): 17 s on 16 vCPUs (AMD EPYC)."]}}